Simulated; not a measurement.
{"formula": "K2MnCr2Te6", "space_group": "C2/m", "property": "band gap", "method": {"name": "HSE06, without phonons or spin–orbit coupling", "program": "dft", "known_error": "In our tests HSE06 and r²SCAN disagreed on which magnets are half-metals, as on Co₂MnSi and Co₂FeSi, and we have no test of one spin's gap against measurement."}, "notes": ["HSE06 exaggerates a metal's splitting of the spins, and can make a half-metal of one that really has no such gap, or no moments.", "The calculation keeps the crystal's symmetry, so it could miss a gap that needs orbitals or charges to order, or atoms to pair.", "The remaining notes are on the crystal's structure and ground state.", "r²SCAN+rVV10 can give a metal moments that are too large, or that the real one lacks, and can choose the wrong order."], "caution": "The crystal's structure or ground state is in some doubt; see the notes after the results.", "structure": {"cell": {"a": 6.949, "b": 12.037, "c": 8.453, "beta": 105.94}, "sites": [["K", "4g", 0, 0.1667, 0], ["Mn", "2c", 0, 0, 0.5], ["Cr", "4h", 0, 0.3322, 0.5], ["Te", "4i", 0.2729, 0, 0.3185], ["Te", "8j", 0.2279, 0.1646, 0.6816]], "relaxed_in": "r²SCAN+rVV10", "starting_structure": "a calculated one from the Alexandria database"}, "values": {"band_gap_eV": 0.0, "gap_of_one_spin_eV": 1.92}, "ground_state": {"method": "r²SCAN+rVV10", "program": "dft", "energy_above_hull_meV_per_atom": 27, "band_gap_eV": 0.0, "band_gap_with_spin_orbit_eV": 0.0, "magnetic_order": "ferromagnetic", "kind_of_order_is_decided_in_this_method": false}, "notes_on_the_results": {"notes": ["The valence and conduction bands overlap, by at least 0.26 eV.", "It is a half-metal in HSE06: the minority spin has a gap of 1.92 eV, with the Fermi level about 0.3 eV above the gap's lower edge.", "In r²SCAN+rVV10 it is a half-metal too.", "The remaining notes are on the crystal's structure and ground state.", "The magnetic order is undecided, since the lowest states are too close to rank with confidence.", "Spin–orbit coupling takes the ground state's density of states at the Fermi level from 0.21 to 0.27 per eV per atom."]}, "run_times": {"this_property": ["HSE06 single point with band energies (11 atoms, 48 k-points, bands at 7 k-points, spin-polarised): 1.8 min on 16 vCPUs (Intel Xeon).", "HSE06 single point with band energies (11 atoms, 48 k-points, bands at 7 k-points, spin-polarised): 74 s on 32 vCPUs (Intel Xeon).", "PBEsol+U single point, 6 runs (11 atoms, 12 k-points, spin-polarised): 6 to 14 s each on 4 vCPUs, summing to 49 s.", "PBEsol+U search for the lowest filling of the orbitals (11 atoms, 12 k-points, spin-polarised, light settings): 2.5 min on 4 vCPUs (AMD EPYC).", "Together these used 81 vCPU-minutes."]}}